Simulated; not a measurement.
{"formula": "Ir2CoGa", "space_group": "P4/mmm", "property": "magnetic ground state among collinear orders", "method": {"name": "r²SCAN", "program": "dft", "known_error": "On metals of V to Ni other than oxides and halides in our tests, it told rightly whether a magnet has a net moment or is an antiferromagnet in 82 of 96, made strong magnets' net moments 14% too large on average, and gave moments to 13 of 22 that have no magnetic order. Its competing phases and elements may have used any of our builds. Put on one zero, their energies agreed within 0.13 meV per atom in nine of ten, but about one magnetic run in fifty ended in another state."}, "notes": ["The moments are spins alone, and a site's is that within a sphere whose radius is about 0.4 of its atom's shortest bond.", "The values with spin–orbit coupling rest on a further run, with no atom moved and the spins started along c. All the others leave it out.", "Moments that are too large can reverse the polarisation's sign, as they do in iron.", "r²SCAN puts the magnetic metals Cr, Fe and Co too low in energy beside many of their compounds, so one that has been made can seem unstable, most of all where that element is among its competing phases.", "In our tests r²SCAN made most magnetic metals' net moments too large, a few by over half. A weak moment can be several times too large, and even a large one may not be real."], "caution": "Some of these results are doubtful; see the notes after them.", "structure": {"cell": {"a": 2.987, "c": 6.005}, "sites": [["Ir", "2g", 0, 0, 0.2498], ["Co", "1c", 0.5, 0.5, 0], ["Ga", "1d", 0.5, 0.5, 0.5]], "relaxed_in": "r²SCAN", "starting_structure": "a calculated one from the Alexandria database"}, "values": {"magnetic_order": "ferromagnetic", "kind_of_order_is_decided_in_this_method": true, "net_moment_μB_per_formula_unit": 3.02, "magnetisation_T": 0.66, "site_moments_μB": {"Ir": 0.41, "Co": 2.25}, "spin_polarisation_at_fermi_level_percent": -61, "with_spin_orbit": {"sizes_of_spin_moments_μB": {"Ir": 0.43, "Co": 2.24}, "net_spin_moment_μB_per_formula_unit": 3.04}, "without_it_on_the_same_k_points": {"sizes_of_spin_moments_μB": {"Ir": 0.42, "Co": 2.25}, "net_spin_moment_μB_per_formula_unit": 3.03}, "list_of_orders": [{"order": "parallel spins", "energy_meV_per_magnetic_atom": 0}, {"order": "spins opposed in none of the Co–Co pairs at 2.99 Å and half at 6.00 Å", "energy_meV_per_magnetic_atom": 24}, {"order": "spins opposed in none of the Co–Co pairs at 2.99 Å and all at 6.00 Å", "energy_meV_per_magnetic_atom": 40}, {"order": "spins opposed in all of the Co–Co pairs at 2.99 Å and none at 6.00 Å", "energy_meV_per_magnetic_atom": 42}]}, "ground_state": {"method": "r²SCAN", "program": "dft", "energy_above_hull_meV_per_atom": 74}, "notes_on_the_results": {"notes": ["By their coarse meshes of k-points, the list's energies can be several meV off.", "The polarisation is averaged over about 0.1 eV, and is negative since it favours the minority spin.", "The crystal's relaxation moved far from the starting structure.", "Another structure of this formula, one built by analogy with a form of Ir₂FeGa, in space group Fm-3m, lies 41 meV per atom below the crystal.", "This is the lowest state found from 14 collinear starts. The list's distances and energies, per Co, are from rougher runs with fewer k-points, on the structure relaxed from parallel spins. With the two compared states relaxed and with the full k-points, the best other state of short period (spins opposed in none of the pairs at 2.99 Å and all at 6.00 Å) lies 48 meV per Co higher. An order that turns over less often, as with two layers up and two down, or unevenly, as with one spin in four, lies closer to parallel spins, at +28 meV per Co with the full k-points, but isn't counted as the best other state. The list leaves out further states, from +55 up."]}}